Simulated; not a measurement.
{"formula": "MgNi2O4", "space_group": "I4_1/amd", "property": "lattice thermal conductivity", "of": {"temperature_K": 300}, "method": {"name": "the phonons' Boltzmann equation with three-phonon, four-phonon and isotope scattering but none by spins, and wave-like tunnelling between branches, on forces from r²SCAN+U", "program": "The DFT code, phono3py 4.13 and FourPhonon 1.3, with our own scripts for the force constants", "known_error": "In our test of r²SCAN near 300 K on 44 crystals that are bonded in three dimensions, it lay typically 13% above single crystals' measured values and 50% above polycrystals', and one in ten was off by a factor of 2. None of those was a metal or a magnet, or held hydrogen."}, "notes": ["The crystal is taken as perfectly ordered, and any mixing of its elements on one kind of site, as in a solid solution, would usually lower the conductivity, and greatly if their masses differ widely.", "The conductivity is a mean over directions, for the perfect lattice as it is at 0 K, whether or not that survives to this temperature.", "The force constants were fitted to the forces in 72 randomly displaced supercells, without the long-range forces of Born charges, for which the crystal's gap in r²SCAN+U is too narrow.", "The forces are those of the ferromagnetic state that was calculated, at 0 K. Heat that the spins carry is left out, and so is their scattering of phonons. That scattering would lower the lattice's part, above all where the spins are disordered. In our test at 300 K, MnF₂, MnO and MnTe, and NiO and Fe₂O₃ with a U, came out at 0.7 to 1.4 times their measured conductivities, but Cr₂O₃ at 3.4 times.", "The strongest bonds set the cubic forces' share, which says little of a loosely held atom.", "The carriers' medians are weighted by the heat that each mode carries, and that of the free path needn't be the product of the other two. These medians follow whichever modes still carry the heat, so more scattering can raise them.", "Branches are counted from the lowest at each wavevector.", "The phonons' mesh has 490 wavevectors, and a listed mode's share of the heat is that of all its equivalent wavevectors together. The modes nearest Γ also stand for the longer waves that the mesh misses, so their shares, and those of the lowest frequencies, depend on the mesh.", "Tunnelling between branches is in the conductivity, and is left out of the shares of the heat and of the medians.", "The grains' walls are taken to scatter every phonon. The values by axis within one grain have the bulk crystal's tunnelling.", "The heat capacity and the diffusivity too are the vibrations' alone.", "Wavevectors q are in the reciprocal axes of the conventional cell.", "The remaining notes are on the crystal's structure and ground state.", "In our tests on oxides, the gap in r²SCAN with a U missed measured ones by 0.5 eV on average, and was about as often too wide as too narrow.", "r²SCAN+U can choose the wrong magnetic order, or give one to a crystal that really has none."], "values": {"conductivity_W_per_m_K": 22, "conductivity_by_axis_W_per_m_K": {"a": 24, "b": 24, "c": 19}, "isotopically_pure_conductivity_W_per_m_K": 23, "conductivity_in_100_nm_grains_W_per_m_K": 12, "conductivity_by_axis_within_one_100_nm_grain_W_per_m_K": {"a": 14, "b": 14, "c": 8.6}, "frequency_below_which_heat_is_carried_in_100_nm_grains_cm-1": {"50%": 119, "90%": 345}, "percent_of_heat_by_the_lowest_three_branches_in_100_nm_grains": 68, "lattice_thermal_diffusivity_mm2_per_s": 7.3, "isochoric_heat_capacity_MJ_per_m3_K": 3.04, "heat_carriers": {"median_free_path_nm": 78, "median_speed_km_per_s": 4.0, "median_lifetime_ps": 17, "percent_of_heat_capacity_that_carries_half_the_heat": 0.99}, "frequency_below_which_heat_is_carried_cm-1": {"50%": 84, "90%": 247}, "percent_of_heat_by_frequency_cm-1": {"0 to 50": 19, "50 to 100": 42, "100 to 150": 18, "150 to 200": 7, "200 to 250": 5, "250 to 300": 2, "300 to 350": 3, "350 to 400": 2, "over 400": 3}, "percent_of_heat_by_branch": {"1": 26, "2": 35, "3": 21, "4": 1, "5": 2, "6": 2, "7 to 42": 12}, "modes_that_carry_the_most_heat": [{"branch": 3, "at": "q = (1/7, 0, 0)", "equivalent_wavevectors": 4, "frequency_cm-1": 65, "speed_km_per_s": 7.5, "lifetime_ps": 45, "percent_of_heat": 5.5}, {"branch": 2, "at": "q = (1/7, 0, 0)", "equivalent_wavevectors": 4, "frequency_cm-1": 36, "speed_km_per_s": 4.2, "lifetime_ps": 110, "percent_of_heat": 4.4}, {"branch": 1, "at": "q = (1/7, 0, 1/5)", "equivalent_wavevectors": 8, "frequency_cm-1": 38, "speed_km_per_s": 3.7, "lifetime_ps": 84, "percent_of_heat": 4.0}, {"branch": 2, "at": "q = (1/7, 1/7, 1/5)", "equivalent_wavevectors": 8, "frequency_cm-1": 65, "speed_km_per_s": 4.5, "lifetime_ps": 52, "percent_of_heat": 3.3}, {"branch": 3, "at": "q = (1/7, 0, 1/5)", "equivalent_wavevectors": 8, "frequency_cm-1": 86, "speed_km_per_s": 7.2, "lifetime_ps": 18, "percent_of_heat": 3.2}, {"branch": 1, "at": "q = (0, 0, 1/5)", "equivalent_wavevectors": 2, "frequency_cm-1": 32, "speed_km_per_s": 4.2, "lifetime_ps": 180, "percent_of_heat": 2.9}, {"branch": 2, "at": "q = (0, 0, 1/5)", "equivalent_wavevectors": 2, "frequency_cm-1": 32, "speed_km_per_s": 4.2, "lifetime_ps": 180, "percent_of_heat": 2.9}, {"branch": 2, "at": "q = (1/7, 1/7, 0)", "equivalent_wavevectors": 4, "frequency_cm-1": 56, "speed_km_per_s": 4.6, "lifetime_ps": 57, "percent_of_heat": 2.2}], "heat_capacity_weighted_anharmonic_linewidth_percent_of_frequency": 0.89, "cubic_forces_at_classical_thermal_displacements_percent_of_harmonic": 15, "four_phonon_percent_of_heat_carrying_phonons_scattering": 2, "tunnelling_percent_of_conductivity": 2}, "structure": {"origin_choice": 2, "cell": {"a": 5.611, "c": 8.863}, "sites": [["Mg", "4a", 0, 0.75, 0.125], ["Ni", "8d", 0, 0, 0.5], ["O", "16h", 0, 0.0248, 0.2615]], "relaxed_in": "r²SCAN+U (U = 2.4 eV on Ni)", "starting_structure": "a calculated one from the Materials Project"}, "ground_state": {"method": "r²SCAN+U", "program": "dft", "energy_above_hull_meV_per_atom": 37, "magnetic_order": "ferromagnetic"}, "notes_on_the_results": {"notes": ["The conductivity would be 2% higher without four-phonon scattering, and unchanged in the relaxation-time approximation.", "Our own correction for the longest sound waves, which phono3py's mesh samples poorly, gives 14% of the conductivity.", "Tunnelling isn't calculated again for the mean values without four-phonon scattering, with one isotope of each element and in grains, but is held at 0.51 W/(m K).", "By the fitted force constants, the lowest optical mode at Γ is 178 cm⁻¹, with 74% of its kinetic energy on Ni and 22% on O; and the lowest mode of the waves that double the cell, at q = (1/2, 0, 1/2), is 94 cm⁻¹, moving the atoms mostly perpendicular to c, with 61% of its kinetic energy on Ni and 34% on O.", "A separate calculation of its harmonic spectrum, by frozen waves, found no imaginary mode at its own wavevectors.", "The remaining notes are on the crystal's structure and ground state.", "Another structure of this formula, one from our own calculations in space group Imma, lies 34 meV per atom below the crystal.", "The gap depends on the magnetic order: on the k-points of the final runs in r²SCAN+U, an order with opposed spins at +3.9 meV per Ni has a gap about 0.4 eV wider than the given order's."]}, "run_times": {"this_property": ["Drawing of randomly displaced supercells: 2 s on 4 vCPUs (Intel Xeon).", "r²SCAN+U single point, 76 runs (spin-polarised): from 46 s (42 atoms, 50 k-points) to 5.3 min (70 atoms, 72 k-points) on 16 vCPUs (AMD EPYC), summing to 2.6 h.", "phono3py and FourPhonon, phonon Boltzmann transport with three-phonon scattering and randomly sampled four-phonon processes, after a fit of force constants to given forces (14 atoms, 490 three-phonon q-points): 2.5 min on 16 vCPUs (Intel Xeon).", "Together these used 42 vCPU-hours."]}}